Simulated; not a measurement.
{"formula": "Y2Ag2Se3S", "space_group": "Cm", "property": "spin–orbit splittings at the band edges", "method": {"name": "r²SCAN with spin–orbit coupling", "program": "dft", "known_error": "In our tests on 11 semiconductors with no atom heavier than tellurium, r²SCAN's split-off energies were typically 5% under the measured ones (in Carrier and Wei, arXiv:cond-mat/0403409), while its gaps are usually too narrow, and its spin splittings have had only one test against measurement (Sakano et al., arXiv:1205.3005)."}, "notes": ["The bands, and so the gap, were made self-consistent with spin–orbit coupling, with no atom moved.", "The remaining notes are on the crystal's structure and ground state.", "r²SCAN puts Cu's and Ag's filled d levels too high, so such a compound's gap is typically 0.6 to 1.1 eV too narrow, and can close."], "values": {"r²SCAN_gap_without_the_coupling_eV": 1.34, "r²SCAN_gap_with_the_coupling_eV": 1.34, "valence_top_at": "Γ", "conduction_bottom_at": "Γ", "valence_spin_splitting_meV": 0, "valence_spin_splitting_coefficient_α_eV_Å": 0.08, "conduction_spin_splitting_meV": 0, "conduction_spin_splitting_coefficient_α_eV_Å": "under 0.05"}, "structure": {"cell": {"a": 9.388, "b": 9.634, "c": 4.229, "beta": 90.67}, "sites": [["Ag", "4b", 0, 0.249, 0], ["Y", "2a", 0.2373, 0, 0.7561], ["Y", "2a", 0.7524, 0, 0.2], ["Se", "2a", 0.4467, 0, 0.2575], ["Se", "4b", 0.248, 0.2977, 0.7051], ["S", "2a", 0.0462, 0, 0.2429]], "relaxed_in": "r²SCAN", "starting_structure": "a calculated one from the Open Quantum Materials Database"}, "ground_state": {"method": "r²SCAN", "program": "dft", "energy_above_hull_meV_per_atom": 11, "magnetic_order": "none"}, "notes_on_the_results": {"notes": ["Without the coupling, neither edge is a threefold level that lies clear of the other bands, so no split-off energy is given.", "Spins at the valence edge: the band's two branches lie within 1 meV of each other. Near Γ they part by 2αk, with a linear coefficient α of 0.08 eV Å along [3 0 −1], 0.05 along [0 1 0], and next to nothing at right angles to both. The spins mix Rashba's pattern with Dresselhaus's. Their component along any one axis makes up at most 69% of their squared length, with each direction of k weighted by its splitting squared. Rashba's pattern makes up 28% of the spins' squared length, with the same weights.", "Spins at the conduction edge: the band's two branches lie within 1 meV of each other. Near Γ they have no splitting that is linear in k, or one with a coefficient under 0.05 eV Å. The fit gives about 0.042, which is too small to be resolved here."]}, "run_times": {"this_property": ["r²SCAN+SOC single point with band energies (8 atoms, 48 k-points, with a search for the band edges over many further k-points): 29 s on 16 vCPUs (AMD EPYC)."]}}